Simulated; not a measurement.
{"formula": "TbPO4", "space_group": "I4_1/amd", "property": "the electronic and static permittivities, Born charges and optical vibrations at Γ", "method": {"name": "the dielectric response, starting from the crystal as relaxed in B3LYP", "program": "our DFT code", "run_in": "B3LYP", "as_run": ["Our DFT code calculated the response to a field and the vibrations at Γ by perturbation theory in B3LYP, for the relaxed crystal."], "by_quantity": ["birefringence: B3LYP, of the electrons alone, at long wavelengths; in size", "refractive index: B3LYP, of the electrons alone, at long wavelengths"], "in_general": "Perturbation theory gives the electronic permittivity and, except in most magnets, the Born charges. Where it can't take the ground state's functional, another stands in. Harmonic vibrations give the ions' part. Against measurements, r²SCAN's electronic permittivity was typically 5% off (HSE06's 2%), at worst 31% high or 66% low, and the top frequency 3%. Across 120 crystals, r²SCAN's static permittivity was typically 4% off below 20, and 21% above. Our DFT code gives the electrons' response and force constants. A repeat uses VASP. Our own scripts take slopes where runs give only forces or Berry phases, impose symmetry and sum rules, find the modes, and apply Gonze and Lee's formulas.", "caveats": ["Our PAW files hold the 4f electrons of Tb in the core, as those of a trivalent ion, so its 4f moments and levels are left out unless a method treats that shell by name."]}, "notes": ["Our DFT code calculated the response to a field and the vibrations at Γ by perturbation theory in B3LYP, for the relaxed crystal."], "values": {"electronic_permittivity": 3.0, "static_permittivity": 8.6, "refractive_index": 1.733, "birefringence": 0.102, "lowest_optical_vibration_at_Γ_in_cm⁻¹": 131, "highest_vibration_at_Γ_without_the_longitudinal_shift_in_cm⁻¹": 1043, "highest_vibration_at_Γ_with_the_longitudinal_shift_in_cm⁻¹": 1174}, "structure": {"origin_choice": 2, "cell": {"a": 6.987, "c": 6.09}, "sites": [["Tb", "4a", 0, 0.75, 0.125], ["P", "4b", 0, 0.25, 0.375], ["O", "16h", 0, 0.0773, 0.2169]], "relaxed_in": "B3LYP", "starting_structure": "a measured one from the Crystallography Open Database"}, "notes_on_the_results": {"notes": ["Electronic permittivity ε∞, with the ions held: 2.88 in the plane of a and b and 3.24 along c, with a mean of 3.00. Well below the gap and above the vibrations, the mean gives a refractive index of 1.733, and the birefringence is 0.102, with the higher index for a field along c.", "Born charges in e, as means over directions: Tb +3.92, P +3.74 (principal values +3.40, +3.40 and +4.43), O −1.92 (principal values −2.90, −1.80 and −1.05).", "Static permittivity, with the ions free and the cell held: 8.33 in the plane of a and b and 9.27 along c, with a mean of 8.64. Of the 5.64 that the ions add to the mean, 2.85 comes from the vibration at 189 cm⁻¹ (kinetic energy 46% O, 36% Tb and 17% P), 1.63 from that at 262 cm⁻¹ (54% O, 36% Tb and 10% P) and 0.51 from that at 975 cm⁻¹ (58% O and 42% P). The polar vibrations' mean frequency, weighted by what each adds and taken over inverse squares, is 230 cm⁻¹.", "Optical vibrations at Γ, without the longitudinal shift, run from 131 to 1043 cm⁻¹, and number 33. The lowest one's kinetic energy is 100% O, and the highest one's 54% O and 46% P. With the field that a long polar wave brings, the highest frequency in any direction is 1174 cm⁻¹."]}, "run_times": {"this_calculation": ["Our DFT code, B3LYP DFPT Γ-point phonons with their ground state (12 atoms, 4×4×4 k-mesh): 10 min on 16 vCPUs (AMD EPYC).", "Our DFT code, B3LYP single point (12 atoms, 3×3×3 k-mesh): 19 s on 16 vCPUs (AMD EPYC).", "Our DFT code, B3LYP DFPT permittivity and Born charges with their ground state (12 atoms, 3×3×3 k-mesh): 88 s on 16 vCPUs (AMD EPYC).", "Together these used 3.2 vCPU-hours."]}}